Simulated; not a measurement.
{"formula": "AgVF6", "space_group": "C2/m", "property": "Seebeck coefficient against doping and temperature", "of": {"carriers": "holes"}, "method": {"name": "Boltzmann equation at a constant relaxation time, on HSE06's bands with spin–orbit coupling, as our own script fitted them to its levels and r²SCAN's", "program": "The DFT code and BoltzTraP2 26.3.1", "known_error": "In our only tests with gaps over 1 eV in r²SCAN, on three oxides and TiCoSb, whose gaps reach 2.2 eV, it fell short of all 14 measured coefficients, typically by a third."}, "notes": ["BoltzTraP2 interpolated the bands from 231 k-points that symmetry leaves distinct, and misses further points near the edges by about 1 meV.", "Each mass is that of one parabolic band with as many holes and the same conductivity or Seebeck coefficient.", "While one sign of carrier conducts, the coefficient depends on how the relaxation time changes with energy, and not on its length. The second set of values has scattering in proportion to the density of states, which in doped crystals missed measurements by more, nearly always falling short, and sometimes had the wrong sign.", "Doping only moves the Fermi level in the static crystal's bands, which is crude at 10²¹ per cm³. Phonon drag and polarons are left out, and whether the crystal can be so doped or so heated isn't calculated.", "The remaining notes are on the crystal's structure and ground state.", "r²SCAN puts Cu's and Ag's filled d levels too high, so such a compound's gap is typically 1 to 2 eV too narrow, and can close."], "caution": "Some of these results are doubtful; see the notes after them.", "values": {"net_doping_per_cm3": [1e+18, 1e+19, 1e+20, 1e+21], "seebeck_coefficient_microvolt_per_K": {"300 K": [688, 490, 296, 130], "600 K": [796, 598, 400, 212], "900 K": [844, 645, 447, 252]}, "seebeck_coefficient_with_scattering_by_density_of_states_microvolt_per_K": {"300 K": [608, 410, 219, 53], "600 K": [716, 518, 321, 133], "900 K": [778, 580, 382, 189]}, "seebeck_coefficient_by_axis_microvolt_per_K": {"best conducting": {"300 K": [688, 490, 296, 131], "600 K": [794, 595, 398, 209], "900 K": [838, 640, 442, 246]}, "second": {"300 K": [686, 488, 294, 124], "600 K": [787, 589, 392, 202], "900 K": [834, 636, 437, 242]}, "third": {"300 K": [746, 550, 369, 260], "600 K": [926, 728, 530, 335], "900 K": [946, 747, 549, 349]}}, "conductivity_over_relaxation_time_1e18_per_ohm_m_s": {"300 K": [0.011, 0.11, 1.1, 9.1], "600 K": [0.007, 0.07, 0.69, 6.2], "900 K": [0.0049, 0.049, 0.49, 4.5]}, "conductivity_over_relaxation_time_by_axis_1e18_per_ohm_m_s": {"best conducting": {"300 K": [0.019, 0.19, 1.8, 15], "600 K": [0.011, 0.11, 1.1, 10], "900 K": [0.0078, 0.077, 0.77, 7.2]}, "second": {"300 K": [0.015, 0.15, 1.5, 12], "600 K": [0.0089, 0.089, 0.88, 7.7], "900 K": [0.0059, 0.059, 0.59, 5.5]}, "third": {"300 K": [0.00053, 0.0053, 0.051, 0.56], "600 K": [0.00081, 0.0081, 0.081, 0.87], "900 K": [0.00098, 0.0098, 0.098, 1.0]}}, "fermi_level_below_the_valence_band_top_eV": {"300 K": [-0.14, -0.08, -0.02, 0.06], "600 K": [-0.36, -0.24, -0.12, 0.01], "900 K": [-0.6, -0.42, -0.24, -0.06]}, "conductivity_mass_in_electron_masses": {"300 K": [2.5, 2.5, 2.5, 3.1], "600 K": [4.0, 4.0, 4.1, 4.6], "900 K": [5.8, 5.8, 5.8, 6.2]}, "seebeck_mass_in_electron_masses": {"300 K": [4.5, 4.5, 4.6, 5.0], "600 K": [5.2, 5.2, 5.2, 5.3], "900 K": [5.0, 5.0, 5.0, 5.0]}, "highest_power_factor_over_relaxation_time_1e10_W_per_m_K2_s": {"300 K": 16, "600 K": 28, "900 K": 29}, "doping_at_that_power_factor_per_cm3": {"300 K": 9e+20, "600 K": 1e+21, "900 K": 1e+21}, "seebeck_coefficient_at_that_power_factor_microvolt_per_K": {"300 K": 139, "600 K": 212, "900 K": 252}, "gap_of_these_bands_eV": 2.1}, "structure": {"cell": {"a": 8.079, "b": 6.165, "c": 5.184, "beta": 116.81}, "sites": [["Ag", "2a", 0, 0, 0], ["V", "2d", 0, 0.5, 0.5], ["F", "4i", 0.271, 0, 0.4714], ["F", "8j", 0.0702, 0.2954, 0.7736]], "relaxed_in": "r²SCAN", "starting_structure": "a calculated one, made by putting other elements into a structure from the Materials Project or the Crystallography Open Database and relaxing it with the learned potential PET-OMat"}, "ground_state": {"method": "r²SCAN", "program": "dft", "energy_above_hull_meV_per_atom": 9, "magnetic_order": "none"}, "notes_on_the_results": {"notes": ["The bands are r²SCAN's, corrected by a fit to HSE06's own levels at 62 k-points. Near the edges the fit misses a point that is left out of it by about 3 meV, on average.", "The bands have a gap of 2.10 eV, against a gap of 1.04 eV in r²SCAN with spin–orbit coupling.", "Within 0.3 eV of their top, the valence bands have maxima at the zone-boundary point k = (1, 0, −0.5) (one valley), at the zone-boundary point k = (0.5, 0.5, 0) (2 valleys, 0.10 eV lower), at the zone-boundary point k = (1, 0, −0.5) (one valley, 0.19 eV lower), at the zone-boundary point k = (0.5, 0.5, 0) (2 valleys, 0.20 eV lower) and further off at other points. Here k is in the reciprocal axes of the conventional cell. Valleys with a barrier of under 15 meV between them count as one.", "The values without an axis are for grains of all orientations side by side. In so low a symmetry the axes are the conductivity's principal ones, which are found anew at each doping and temperature. It can conduct under 5% as well along the third as it does at best, so the coefficient there is of little use.", "The highest power factor is sought among the dopings of 10¹⁷ to 10²¹ per cm³ that give the coefficient the carriers' own sign, and leave the Fermi level within 0.5 eV of the gap. At 600 and 900 K it is still rising at one of those limits.", "The remaining notes are on the crystal's structure and ground state.", "The crystal's relaxation moved far from the starting structure.", "The crystal lies 9 meV per atom above another structure of this formula, one from Alexandria in space group R-3."]}, "run_times": {"this_property": ["r²SCAN+SOC single point with band energies, 3 runs (8 atoms, 80 k-points): from 8 s (bands at 14 k-points) to 15 s (bands at 100 k-points) on 16 vCPUs, summing to 35 s.", "Gaussian-process model of a hybrid's correction to the bands, 3 runs: 1 to 2 s each on 4 vCPUs (AMD EPYC), summing to 5 s.", "HSE06+SOC single point with band energies, 2 runs (8 atoms, 36 k-points, light settings): 60 s (bands at 20 k-points) and 70 s (bands at 28 k-points) on 16 vCPUs (AMD EPYC).", "BoltzTraP2, band interpolation and Boltzmann transport (8 atoms, 7 bands, 231 irreducible k-points): 5 s on 4 vCPUs (AMD EPYC).", "BoltzTraP2, band interpolation and search for valleys (8 atoms, 7 bands, 231 irreducible k-points): 3 s on 4 vCPUs (AMD EPYC).", "Together these used 45 vCPU-minutes."]}}